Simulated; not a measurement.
{"formula": "CaTi2O5", "space_group": "Cmcm", "property": "spin–orbit splittings at the band edges", "method": {"name": "r²SCAN with spin–orbit coupling", "program": "dft", "known_error": "In our tests on 11 semiconductors with no atom heavier than tellurium, r²SCAN's split-off energies were typically 5% under the measured ones (in Carrier and Wei, arXiv:cond-mat/0403409), while its gaps are usually too narrow, and its spin splittings have had only one test against measurement (Sakano et al., arXiv:1205.3005)."}, "notes": ["The bands, and so the gap, were made self-consistent with spin–orbit coupling, with no atom moved.", "The crystal has an inversion, which with time reversal keeps every level twofold, so no band's spins are split.", "Coordinates of k are in the reciprocal axes of the conventional cell.", "The remaining notes are on the crystal's structure and ground state.", "In a wide-gap oxide of Ti, V, Nb, Ta, Mo or W, the gap in r²SCAN is typically 0 to 15% below the measured edge of absorption, by our tests."], "structure": {"cell": {"a": 3.769, "b": 11.017, "c": 11.428}, "sites": [["Ca", "4c", 0, 0.095, 0.25], ["Ti", "8f", 0, 0.2065, 0.5973], ["O", "4c", 0, 0.7126, 0.25], ["O", "8f", 0, 0.0567, 0.6201], ["O", "8f", 0, 0.2378, 0.0758]], "relaxed_in": "r²SCAN", "starting_structure": "a calculated one from the Materials Project"}, "values": {"r²SCAN_gap_without_the_coupling_eV": 3.38, "r²SCAN_gap_with_the_coupling_eV": 3.38, "valence_top_at": "Γ", "conduction_bottom_at": "zone-boundary point k = (0, 1, 0)", "valence_spin_splitting_meV": 0, "valence_spin_splitting_coefficient_α_eV_Å": 0, "conduction_spin_splitting_meV": 0, "conduction_spin_splitting_coefficient_α_eV_Å": 0}, "ground_state": {"method": "r²SCAN", "program": "dft", "energy_above_hull_meV_per_atom": 108, "magnetic_order": "none"}, "notes_on_the_results": {"notes": ["Without the coupling, neither edge is a threefold level that lies clear of the other bands, so no split-off energy is given.", "The remaining notes are on the crystal's structure and ground state.", "The crystal lies 108 meV per atom above another structure of this formula, one built by analogy with a form of CaGe₂O₅, in space group Pbam."]}, "run_times": {"this_property": ["r²SCAN+SOC single point with band energies (16 atoms, 40 k-points, with a search for the band edges over many further k-points): 25 s on 16 vCPUs (AMD EPYC)."]}}